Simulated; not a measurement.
{"formula": "Ba3GeO5", "space_group": "P-43m", "property": "elastic stiffness", "method": {"name": "r²SCAN, from the stresses under strains of about 1% with the atoms relaxed, at 0 K", "program": "dft", "known_error": "In our tests of r²SCAN on semiconductors and insulators without moments, the bulk modulus was typically 6% from the measured one (167 crystals), and the shear modulus 4%, mostly too high (57)."}, "notes": ["The constants are the independent ones, in Voigt's notation.", "The first three moduli are a polycrystal's, as Hill's means of Reuss's and Voigt's bounds, and they give the sound speeds and the Debye temperature. The hydrostatic bulk modulus is a single crystal's, in the limit of zero pressure. The minimum conductivity is Cahill's estimate of what vibrations alone would carry in the same solid fully disordered, at high temperature, and isn't the crystal's.", "An elastically stable crystal can still have unstable vibrations.", "The remaining notes are on the crystal's structure and ground state.", "The gap in r²SCAN is typically 20 to 30% too narrow, by our tests."], "structure": {"cell": {"a": 5.57}, "sites": [["Ba", "3c", 0, 0.5, 0.5], ["Ge", "1a", 0, 0, 0], ["O", "1b", 0.5, 0.5, 0.5], ["O", "4e", 0.1828, 0.1828, 0.1828]], "relaxed_in": "r²SCAN", "starting_structure": "a calculated one from the Open Quantum Materials Database"}, "values": {"bulk_modulus_GPa": 76.9, "shear_modulus_GPa": 25.1, "young_modulus_GPa": 67.9, "poisson_ratio": 0.35, "elastically_stable": true, "elastic_constants_GPa": {"C11": 100, "C12": 65.4, "C44": 32.1}, "density_g_per_cm3": 5.43, "hydrostatic_bulk_modulus_GPa": 76.9, "bulk_modulus_bounds_GPa": [76.9, 76.9], "shear_modulus_bounds_GPa": [24.0, 26.2], "universal_anisotropy_index": 0.47, "bulk_over_shear_modulus": 3.07, "young_moduli_along_x_y_z_GPa": [48.4, 48.4, 48.4], "linear_compressibilities_along_x_y_z_per_TPa": [4.33, 4.33, 4.33], "longitudinal_sound_speed_km_per_s": 4.51, "transverse_sound_speed_km_per_s": 2.15, "mean_sound_speed_km_per_s": 2.42, "debye_temperature_K": 269, "minimum_lattice_thermal_conductivity_W_per_m_K": 0.68}, "measured": ["Measured on Ba3GeO5 (tetragonal): density 5.79 g/cm³."], "ground_state": {"method": "r²SCAN", "program": "dft", "energy_above_hull_meV_per_atom": 73, "magnetic_order": "none"}, "notes_on_the_results": {"notes": ["The remaining notes are on the crystal's structure and ground state.", "The crystal lies 73 meV per atom above another structure of this formula, one from the Materials Project in space group P4/ncc."]}, "run_times": {"this_property": ["r²SCAN relaxation in a fixed cell for the elastic constants, 3 runs (9 atoms, 108 k-points): from 10 s (1 step) to 42 s (6 steps) on 4 vCPUs (Intel Xeon), summing to 93 s."]}}